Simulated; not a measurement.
{"material": "amorphous SiO₂/largely crystalline HfO₂ with an oxide layer of 75% Sr and 25% Te", "family": "dipole layers between amorphous silica and largely crystalline hafnia", "design": {"dopant": "Te", "codopant": "Sr", "share": 75}, "added_cations_1e14_per_cm2": {"Sr": 5.44, "Te": 1.81}, "method": "Learned potentials made this structure. NEP89 quenched the two films, and PET-MAD relaxed them, and then, with every mass set to 25 u, melted the middle of the stack at 5000 K, held it at 3200 K for 4.5 ps, cooled it to 1400 K in 9 ps and then to 100 K, and relaxed it. r²SCAN at 500 eV (PAW, Γ point, dipole correction) then relaxed it for up to 12 steps, towards 0.12 eV/Å. Atoms tagged 0 stayed where the potentials put them, and those tagged 2 moved as one body. The undoped stacks' and crystalline oxides' values were calculated beforehand in the DFT code, with the same PAW files. A threshold shift is the vacuum step of a blank, which is the same stack with a layer of HfO₂, less this stack's.", "check_against_measurements": "This method missed its check: for six elements, differences between mean shifts were 0.32 V off, where 0.25 was allowed and predicting no change gives 0.44. That supports a large change's direction, and not its size. The other quantities are unchecked. Measured with Sr alone, in other stacks: the most negative of five caps of unknown dose (Kirsch et al., Applied Physics Letters, 2008), whose shifts were 0.25 to 0.6 V in size (Sivasubramani et al., VLSI Symposium 2007). No measured shift was compared for Te.", "limits": "There is no silicon channel, gate metal or fixed charge, and the layer was put at the interface by hand. The potentials have no explicit long-range electrostatics. PET-MAD's energies favour large dipoles more than r²SCAN's do, so it probably exaggerates differences between layers. The slab's free faces can set its gap. The melt's height is fixed by an assumed volume for each oxide, which the added thickness mostly repeats.", "note": "This is one small glass. Its step scatters from glass to glass by 0.6 to 1.2 V, depending on the layer, so only the mean of many is a prediction. A state's shares are as the DFT code divides it among the atoms, and another division would give other shares.", "zero_of_the_shifts": "The blank only adds HfO₂ to HfO₂, which should shift nothing, yet its vacuum step lies 0.26 ± 0.05 V from that of the stack with no layer, for an unknown cause. So the zero of these shifts is unsure by about that much, and those from the blank were mostly more negative than the measured ones.", "threshold_shift_of_all_cells_V": {"mean": -1.175, "standard_error": 0.09, "cells": 128, "mean_from_the_stack_with_no_layer": -0.911}, "r2SCAN": {"vacuum_step_hafnia_less_silica_eV": 0.266, "slab_gap_eV": 3.654, "highest_filled_state_shares": {"O": 0.77, "Si": 0.01, "Hf": 0.02, "Sr": 0.01, "Te": 0.19}, "lowest_empty_state_shares": {"O": 0.49, "Si": 0.06, "Hf": 0.0, "Sr": 0.02, "Te": 0.43}, "threshold_shift_V": -1.766, "largest_force_left_eV_per_angstrom": 0.067, "dopants": {"Sr": {"effective_coordination_number": 4.63, "oxygen_bond_angstrom": 2.519, "share_of_its_oxygens_on_Si": 0.7, "share_of_its_oxygens_on_Hf": 0.35}, "Te": {"effective_coordination_number": 3.13, "oxygen_bond_angstrom": 1.934, "share_of_its_oxygens_on_Si": 0.43, "share_of_its_oxygens_on_Hf": 0.29}}, "Si_O_Si_bridges": 41, "oxygens_on_one_Si": 14, "O_O_bonds": 0}, "structure_from_the_learned_potentials": {"cell_angstrom": [10.5, 10.5, 29.0], "elements": "O Si O O O O Si O O O Si O O O Si O O Si O Si O Si O O O Si O Si Si O Si Si O O O O Si O O O O O Si O O O O O Si Si Si Si O O O O O O O O Si O O Si Si Si O O Si O Si O O Hf O Hf Hf Hf Hf O Hf O Hf Hf O O Hf O Hf O Hf O Hf O O Hf O O O Hf O Hf O O O O O O O O O O Hf O O O O O O O O O O O Hf Hf Hf O Hf O O Hf O O O O Hf O Hf O Hf O O O O Sr Sr Sr Sr Sr O Sr O O O O Te Te O O O O", "tags": "010100001001101001000101011101000010001111011110110101011011111010010011112211221221121212112222111112212221122121222111122212211112121112222121111111111111111111", "positions_angstrom": [[2.121, 7.28, 5.065], [6.579, 9.114, 9.694], [10.264, 1.556, 7.8], [7.008, 10.081, 14.169], [2.691, 8.242, 7.554], [8.355, 8.876, 6.62], [4.831, 10.38, 5.949], [0.05, 10.174, 5.839], [2.505, 1.832, 17.89], [6.27, 8.581, 8.188], [0.687, 0.964, 6.576], [2.747, 8.302, 11.553], [1.578, 2.752, 9.716], [10.127, 7.461, 5.436], [1.317, 9.046, 11.983], [0.096, 8.623, 7.852], [5.405, 4.219, 6.215], [5.586, 6.225, 10.041], [1.073, 3.748, 7.405], [0.381, 2.865, 8.559], [3.674, 9.359, 5.37], [8.707, 2.497, 10.503], [3.021, 3.514, 5.542], [4.226, 6.061, 10.884], [0.8, 4.905, 5.081], [8.143, 0.384, 15.166], [6.073, 1.688, 18.302], [2.476, 1.144, 16.331], [0.868, 6.426, 5.649], [6.929, 5.506, 10.5], [1.425, 3.586, 5.83], [3.498, 0.993, 8.171], [4.831, 1.484, 5.475], [4.603, 10.494, 7.541], [8.238, 9.054, 9.82], [6.742, 6.724, 6.458], [9.913, 8.779, 6.39], [4.023, 2.496, 7.774], [0.368, 7.718, 12.278], [1.141, 7.082, 9.666], [8.734, 9.862, 12.197], [7.093, 2.492, 10.212], [6.857, 8.356, 6.702], [1.935, 5.756, 11.838], [9.809, 5.727, 10.977], [9.504, 3.423, 9.277], [5.868, 7.854, 10.409], [1.055, 6.288, 7.268], [0.648, 6.522, 11.182], [3.276, 6.789, 12.013], [1.317, 7.613, 8.158], [8.208, 9.078, 13.522], [0.813, 2.128, 5.427], [1.409, 10.109, 13.129], [2.126, 0.716, 7.319], [5.613, 1.448, 12.303], [3.078, 0.687, 9.695], [6.137, 9.443, 5.706], [9.219, 0.986, 10.201], [0.409, 9.628, 10.671], [5.809, 1.639, 10.711], [9.094, 2.995, 11.932], [2.598, 2.099, 12.093], [5.452, 5.758, 6.828], [9.319, 9.959, 10.692], [3.242, 7.932, 6.037], [4.287, 6.706, 6.222], [6.014, 0.101, 10.074], [4.372, 2.923, 6.23], [5.309, 5.519, 8.435], [2.896, 2.116, 10.492], [7.897, 7.554, 13.57], [4.216, 2.026, 19.941], [7.813, 5.746, 18.412], [2.566, 3.388, 21.914], [4.316, 4.802, 22.4], [4.336, 5.801, 18.661], [9.549, 3.093, 19.819], [4.316, 10.049, 22.413], [6.07, 5.914, 22.119], [6.059, 8.355, 19.786], [9.565, 3.384, 21.918], [0.816, 4.799, 22.4], [2.58, 8.385, 19.838], [2.661, 4.543, 18.28], [2.566, 0.662, 22.117], [9.575, 8.332, 19.784], [4.315, 8.675, 23.885], [0.739, 0.484, 18.577], [7.812, 3.426, 23.872], [4.324, 0.514, 18.562], [4.351, 7.224, 20.085], [9.567, 2.133, 23.502], [2.565, 8.636, 21.93], [4.313, 3.43, 23.87], [0.817, 10.047, 22.413], [9.677, 9.637, 18.243], [7.783, 7.225, 19.874], [9.509, 1.673, 18.286], [0.893, 5.802, 18.562], [9.643, 7.002, 18.168], [7.818, 4.8, 22.403], [0.816, 6.234, 23.93], [7.801, 9.756, 20.19], [4.317, 0.991, 23.93], [6.063, 3.389, 21.916], [6.064, 8.637, 21.93], [0.874, 4.542, 20.243], [7.812, 4.548, 20.179], [0.817, 0.99, 23.932], [0.819, 3.428, 23.87], [8.67, 1.818, 14.857], [2.566, 7.381, 23.509], [4.318, 4.544, 20.275], [7.822, 6.233, 23.933], [9.566, 0.656, 22.122], [6.068, 0.662, 22.119], [0.845, 7.255, 20.028], [9.622, 4.489, 18.374], [0.876, 2.015, 19.956], [0.75, 9.772, 20.289], [9.568, 5.912, 22.115], [9.564, 8.633, 21.928], [4.316, 6.235, 23.929], [6.07, 3.134, 19.778], [7.815, 10.047, 22.415], [6.067, 2.138, 23.5], [5.975, 7.021, 18.015], [2.55, 3.182, 19.761], [7.802, 2.025, 20.087], [3.926, 0.353, 16.399], [2.567, 2.138, 23.499], [4.348, 9.778, 20.292], [2.565, 5.914, 22.114], [0.715, 5.601, 16.426], [4.395, 3.5, 13.794], [7.789, 0.553, 18.572], [7.817, 0.988, 23.935], [9.568, 7.38, 23.509], [0.816, 8.675, 23.885], [6.068, 7.383, 23.511], [2.55, 9.828, 18.495], [7.812, 8.674, 23.886], [8.265, 5.375, 16.288], [4.48, 2.566, 10.328], [5.666, 8.924, 15.988], [0.118, 1.662, 13.439], [0.148, 8.418, 16.188], [2.372, 4.858, 14.35], [8.685, 5.838, 9.012], [3.69, 6.695, 13.537], [8.2, 5.23, 12.755], [6.022, 4.535, 18.302], [5.884, 9.668, 18.289], [2.316, 2.153, 15.061], [10.207, 4.529, 14.176], [9.803, 4.279, 16.008], [4.047, 1.739, 13.513], [7.587, 0.007, 16.61], [1.116, 0.244, 16.481], [2.63, 7.041, 18.188], [9.273, 9.68, 14.701]]}, "structure_after_r2SCAN": {"cell_angstrom": [10.5, 10.5, 29.0], "elements": "O Si O O O O Si O O O Si O O O Si O O Si O Si O Si O O O Si O Si Si O Si Si O O O O Si O O O O O Si O O O O O Si Si Si Si O O O O O O O O Si O O Si Si Si O O Si O Si O O Hf O Hf Hf Hf Hf O Hf O Hf Hf O O Hf O Hf O Hf O Hf O O Hf O O O Hf O Hf O O O O O O O O O O Hf O O O O O O O O O O O Hf Hf Hf O Hf O O Hf O O O O Hf O Hf O Hf O O O O Sr Sr Sr Sr Sr O Sr O O O O Te Te O O O O", "tags": "010100001001101001000101011101000010001111011110110101011011111010010011112211221221121212112222111112212221122121222111122212211112121112222121111111111111111111", "positions_angstrom": [[2.121, 7.28, 5.065], [6.598, 9.097, 9.694], [10.264, 1.556, 7.8], [6.99, 9.998, 14.027], [2.691, 8.242, 7.554], [8.355, 8.876, 6.62], [4.831, 10.38, 5.949], [0.05, 10.174, 5.839], [2.475, 1.754, 17.762], [6.27, 8.581, 8.188], [0.687, 0.964, 6.576], [2.784, 8.283, 11.494], [1.583, 2.745, 9.704], [10.127, 7.461, 5.436], [1.363, 9.054, 11.912], [0.096, 8.623, 7.852], [5.405, 4.219, 6.215], [5.619, 6.199, 10.04], [1.073, 3.748, 7.405], [0.381, 2.865, 8.559], [3.674, 9.359, 5.37], [8.699, 2.472, 10.444], [3.021, 3.514, 5.542], [4.26, 6.042, 10.882], [0.8, 4.905, 5.081], [8.1, 0.324, 15.034], [6.04, 1.598, 18.175], [2.457, 1.068, 16.217], [0.868, 6.426, 5.649], [6.958, 5.461, 10.469], [1.425, 3.586, 5.83], [3.498, 0.993, 8.171], [4.831, 1.484, 5.475], [4.603, 10.494, 7.541], [8.259, 9.038, 9.77], [6.742, 6.724, 6.458], [9.913, 8.779, 6.39], [4.023, 2.496, 7.774], [0.422, 7.735, 12.263], [1.124, 7.062, 9.657], [8.775, 9.849, 12.128], [7.097, 2.457, 10.117], [6.857, 8.356, 6.702], [1.966, 5.751, 11.822], [9.834, 5.709, 11.023], [9.502, 3.43, 9.253], [5.915, 7.822, 10.406], [1.055, 6.288, 7.268], [0.67, 6.513, 11.194], [3.306, 6.782, 11.996], [1.317, 7.613, 8.158], [8.217, 9.019, 13.414], [0.813, 2.128, 5.427], [1.473, 10.153, 13.016], [2.126, 0.716, 7.319], [5.649, 1.495, 12.277], [3.074, 0.679, 9.692], [6.137, 9.443, 5.706], [9.242, 0.971, 10.14], [0.436, 9.597, 10.592], [5.821, 1.63, 10.683], [9.07, 2.958, 11.876], [2.629, 2.127, 12.078], [5.452, 5.758, 6.828], [9.35, 9.945, 10.628], [3.242, 7.932, 6.037], [4.287, 6.706, 6.222], [6.023, 0.074, 10.08], [4.372, 2.923, 6.23], [5.309, 5.519, 8.435], [2.906, 2.116, 10.483], [7.926, 7.493, 13.406], [4.184, 1.928, 19.812], [7.784, 5.651, 18.27], [2.542, 3.281, 21.77], [4.292, 4.696, 22.256], [4.315, 5.711, 18.522], [9.522, 2.996, 19.68], [4.292, 9.943, 22.269], [6.046, 5.808, 21.975], [6.036, 8.257, 19.642], [9.541, 3.278, 21.774], [0.792, 4.693, 22.256], [2.556, 8.294, 19.695], [2.641, 4.458, 18.14], [2.542, 0.556, 21.973], [9.543, 8.244, 19.643], [4.291, 8.569, 23.741], [0.704, 0.4, 18.444], [7.788, 3.32, 23.728], [4.303, 0.422, 18.443], [4.327, 7.126, 19.939], [9.543, 2.027, 23.358], [2.541, 8.529, 21.786], [4.288, 3.324, 23.726], [0.793, 9.941, 22.269], [9.642, 9.552, 18.093], [7.758, 7.121, 19.724], [9.477, 1.591, 18.145], [0.875, 5.715, 18.444], [9.624, 6.918, 18.028], [7.794, 4.693, 22.259], [0.792, 6.127, 23.786], [7.776, 9.651, 20.046], [4.293, 0.884, 23.786], [6.039, 3.283, 21.772], [6.04, 8.531, 21.786], [0.851, 4.446, 20.099], [7.796, 4.447, 20.026], [0.793, 0.883, 23.788], [0.795, 3.322, 23.726], [8.61, 1.757, 14.694], [2.542, 7.274, 23.365], [4.296, 4.445, 20.126], [7.798, 6.127, 23.789], [9.542, 0.55, 21.978], [6.044, 0.556, 21.975], [0.82, 7.162, 19.892], [9.61, 4.399, 18.232], [0.852, 1.92, 19.816], [0.715, 9.677, 20.138], [9.543, 5.806, 21.971], [9.54, 8.527, 21.784], [4.292, 6.128, 23.785], [6.04, 3.04, 19.638], [7.791, 9.941, 22.271], [6.042, 2.031, 23.356], [5.959, 6.93, 17.867], [2.527, 3.089, 19.626], [7.774, 1.924, 19.948], [3.905, 0.279, 16.268], [2.543, 2.032, 23.355], [4.325, 9.675, 20.145], [2.541, 5.808, 21.97], [0.702, 5.52, 16.296], [4.416, 3.501, 13.783], [7.759, 0.466, 18.441], [7.792, 0.882, 23.791], [9.544, 7.274, 23.365], [0.792, 8.569, 23.741], [6.044, 7.276, 23.367], [2.519, 9.742, 18.356], [7.788, 8.568, 23.742], [8.279, 5.257, 16.122], [4.49, 2.547, 10.286], [5.606, 8.856, 15.845], [0.123, 1.676, 13.384], [0.129, 8.321, 16.095], [2.371, 4.822, 14.307], [8.752, 5.871, 9.052], [3.709, 6.706, 13.524], [8.185, 5.131, 12.767], [6.004, 4.44, 18.163], [5.856, 9.574, 18.144], [2.33, 2.104, 14.958], [10.251, 4.398, 14.081], [9.822, 4.177, 15.91], [4.07, 1.753, 13.494], [7.519, -0.03, 16.467], [1.096, 0.174, 16.338], [2.6, 6.962, 18.044], [9.247, 9.614, 14.617]]}, "run_times": ["melt and quench of 2 cells with the learned potential PET-MAD, 64 runs (162 atoms): 2,706 to 5,179 s each on 4 vCPUs (AMD EPYC, Intel Xeon).", "r²SCAN relaxation, 128 runs (162 atoms): 121 to 1,333 s each on 16 vCPUs (AMD EPYC, Intel Xeon).", "HSE06 single point, 4 runs (162 atoms): 609 to 1,243 s each on 16 vCPUs (AMD EPYC, Intel Xeon)."]}